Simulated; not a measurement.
{"formula": "BiSnSe", "space_group": "Cm", "property": "plasma frequency and Fermi velocity", "method": {"name": "r²SCAN+rVV10", "program": "The DFT code and BoltzTraP2 26.3.1", "known_error": "In our tests on 28 metals, its plasma frequencies missed the measured ones by 13% in the median and were mostly too high, most of all in the magnets Fe and FeSn, at 1.7 and 2.6 times the measured."}, "caution": "Some of these results are doubtful; see the notes after them.", "structure": {"cell": {"a": 14.298, "b": 4.274, "c": 6.258, "beta": 108.29}, "sites": [["Bi", "2a", 0, 0, 0], ["Bi", "2a", 0.3447, 0, 0.8982], ["Sn", "2a", 0.0152, 0, 0.5127], ["Sn", "2a", 0.7004, 0, 0.2456], ["Se", "2a", 0.3313, 0, 0.3981], ["Se", "2a", 0.6487, 0, 0.626]], "relaxed_in": "r²SCAN+rVV10", "starting_structure": "a calculated one from the Alexandria database"}, "values": {"plasma_frequency_eV": null, "rms_fermi_velocity_1e5_m_per_s": null, "resistivity_times_mean_free_path_1e-16_ohm_m2": null}, "ground_state": {"method": "r²SCAN+rVV10", "program": "dft", "energy_above_hull_meV_per_atom": 66, "magnetic_order": "none"}, "notes_on_the_results": {"notes": ["The sums over the Fermi surface are at 300 K, without spin–orbit coupling. The plasma frequency is Drude's, unscreened. All electrons are taken to have one mean free path λ, which isn't calculated. Correlations that make electrons heavier are left out. The figures below failed a check, so they are only a guide, and aren't given as values.", "The plasma frequency is 0.49 eV along c, 0.15 along b and 0.12 normal to the bc plane, with a root mean square of 0.31. The root-mean-square velocity is 4.09 × 10⁵ m/s. On their own k-mesh, these sums have 0.006 states per eV and atom at the Fermi level.", "The resistivity times λ is 1000 × 10⁻¹⁶ Ω m² along c, 6800 along b and 9500 normal to the bc plane, with a harmonic mean of 2500. A product of over 999 isn't given as a value, since it is only rough, and the k-mesh's noise can make it far too low.", "With under 0.02 states per eV and atom at the Fermi level the sums are unsure, since the k-meshes may miss or misjudge such small pockets of carriers. The valence and conduction bands overlap by next to nothing, if at all, so the number of carriers depends strongly on the temperature.", "These figures aren't settled: between the two densest k-meshes that were used, the lowest, the middle and the highest plasma frequency differ by 0.00, 0.01 and 0.07 eV, and their root mean square by 11%.", "A plasma frequency under 0.2 eV may be mostly the k-mesh's noise.", "These figures fail our check of the slopes at some points, where the interpolated ones are about 34% too shallow.", "The remaining notes are on the crystal's structure and ground state.", "The ground state's bands, in r²SCAN+rVV10, touch or overlap only slightly, and that functional can close a real gap."]}, "run_times": {"this_property": ["r²SCAN+rVV10 single point with band energies, 11 runs (6 atoms, 135 k-points): from 10 s (bands at 121 k-points) to 95 s (bands at 2,484 k-points) on 16 vCPUs (Intel Xeon), summing to 7.5 min.", "BoltzTraP2, band interpolation and Boltzmann transport, 4 runs (6 atoms, 2 bands): from 3 s (121 irreducible k-points) to 33 s (2,691 irreducible k-points) on 4 vCPUs (Intel Xeon), summing to 43 s.", "BoltzTraP2, band interpolation and Boltzmann transport (6 atoms, 2 bands, 7,454 irreducible k-points): 2.0 min on 32 vCPUs (AMD EPYC).", "Together these used 3.1 vCPU-hours."]}}